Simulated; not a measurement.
{"molecule": "Si(NCO)3", "what": "The cross section and rate for the ionisation of tris(isocyanato)silicon by electrons, with its polarisability, in the gas", "formula": "C3N3O3Si", "ligands": {"NCO": "isocyanato"}, "about": "Each species is calculated as one molecule in vacuum, in its lowest form found. Molecules are chosen to fill series, and some have never been made.", "series": ["The ions of M(NCO)3, in the gas", "The ions of SiX3, in the gas", "The ions of SiH₃₋ₙ(NCO)ₙ, in the gas", "The ions of SiMe₃₋ₙ(NCO)ₙ, in the gas", "The ions of SiF₃₋ₙ(NCO)ₙ, in the gas", "The ions of SiCl₃₋ₙ(NCO)ₙ, in the gas", "The ions of Si(NCO)ₙ, in the gas"], "method": {"structure": "The lowest form found of the neutral, a doublet, from starts that the learned potential OrbMol-v2 proposed. It was relaxed in ωB97X-D3(BJ), in PySCF.", "cross_section": "The binary-encounter-Bethe (BEB) model of Kim and Rudd (Phys. Rev. A 50, 3954), a formula with no fitted constant, on the binding and kinetic energies of Hartree–Fock orbitals from PySCF 2.15.1. Those are in def2-TZVP. The level with the largest share (96%) of the orbital that ωB97X-D3(BJ)'s ion lacks is moved to ωB97M-V's vertical ionisation energy, as is any that lies above that, and the others keep Hartree–Fock's energies, which are often too deep. The rates depend strongly on those levels, so they're rougher than the peak. It's the total over all the ions that a collision gives, but leaves out excitation followed by autoionisation. Orbitals of like energies are listed together. Atoms beyond Ne have that basis uncontracted, and SBKJC core potentials, after Huo and Kim (Chem. Phys. Lett. 319, 576). Ionisation from those cores is left out.", "on_G₀W₀'s_levels": "The same sum, on ωB97X-D3(BJ)'s orbitals in that basis, with their binding energies from PySCF's G₀W₀ (density-fitted, by analytic continuation), and with no level moved. Each estimates a band of the photoelectron spectrum, without spin–orbit coupling, though beyond about 20 eV a real band often breaks up into satellites. Levels that DFT puts deeper than 40 eV only keep DFT's energies, and are marked so. A level's make-up is Löwdin's, in the free atoms' orbitals. Each spin has levels of its own, which only roughly stand for the ion's multiplets.", "dipole_and_polarisability": "ωB97M-V without its VV10 term, in PySCF, with all electrons in x2c-TZVPPall and diffuse functions. The polarisability is the electronic part alone, from the dipole in small static fields."}, "checks_against_measurements": ["On 13 measured peak cross sections of main-group molecules (etchants, CO2 and halides of Si, Ga, Ge and Sn), BEB on Hartree–Fock's levels is off by a mean of 1.54 Å² (20.6%), and it misses the limits that were set beforehand (20% in values, 50% in their differences, and 85% of those with the right sign). Its mean signed error is -9.8%, and its largest is 3.71 Å². Its differences between related molecules are 38% off, and 10 of the 11 that are clearly not zero have the right sign. On those 13, BEB on G₀W₀'s levels is off by 22.7%, and misses the limits too. On 7 more (alcohols, oxides of nitrogen and C2H2), which are too few to judge, the two are off by 12.5% and 20.6%, or 16.1% and 19.5% with a rough value for SiMe4.", "The rates, and the cross sections away from the peak, aren't checked.", "On 240 measured photoelectron bands up to 20 eV, of 50 small closed-shell molecules with no metal (matched in order), G₀W₀ is off by a mean of 0.24 eV (1.6%) and at most 1.0 eV, which passes the limit of 3% that was set beforehand. On 58 measured first bands of closed shells, many with heavy atoms, G₀W₀ is off by a mean of 0.15 eV (1.3%) and at most 0.5 eV, which passes the limit of 3% that was set beforehand. Radicals' aren't checked.", "On 16 measured polarisabilities (of hydrides, halides, three metallocenes and OsO4), ωB97M-V is off by a mean of 0.31 Å³ (3.6%), which passes the limit of 6% that was set beforehand, as do its trends. It had no case like this one, so this counts as unchecked."], "vertical_ionisation_energy_eV": {"ωB97M-V": 8.55, "PBE0-D3(BJ)": 8.7, "r²SCAN-D4": 8.6, "B2GP-PLYP-D3(BJ)": 8.63, "CCSD(T)": 8.66}, "Hartree–Fock_orbitals_[binding_eV,kinetic_eV,electrons]": [[10.0, 32.5, 1, "moved to the ionisation energy"], [12.4, 52.8, 2], [13.0, 50.7, 2], [13.4, 50.6, 6], [13.9, 47.0, 1], [15.0, 39.8, 1], [18.2, 46.9, 11], [18.6, 43.8, 1], [20.0, 62.9, 4], [20.4, 70.5, 2], [21.5, 57.7, 4], [24.7, 39.0, 2], [34.7, 58.5, 6], [40.5, 75.2, 6], [311.0, 435.9, 6], [424.5, 601.7, 6], [561.4, 794.4, 6]], "BEB_cross_section_Å²": {"10 eV": 0.139, "12 eV": 0.329, "15 eV": 1.1, "20 eV": 3.12, "30 eV": 7.5, "50 eV": 11.9, "70 eV": 13.5, "100 eV": 13.8, "200 eV": 11.8, "500 eV": 7.36, "1000 eV": 4.57}, "its_peak": {"eV": 93, "Å²": 13.9}, "BEB_rate_coefficient_for_Maxwellian_electrons_m³_per_s": {"kT = 2 eV": {"value": 2.2e-16, "with_the_methods'_highest_and_lowest_ionisation_energies": [2.1e-16, 2.2e-16]}, "kT = 3 eV": {"value": 1.7e-15, "with_the_methods'_highest_and_lowest_ionisation_energies": [1.7e-15, 1.7e-15]}, "kT = 5 eV": {"value": 1.2e-14, "with_the_methods'_highest_and_lowest_ionisation_energies": [1.2e-14, 1.2e-14]}, "kT = 10 eV": {"value": 7.4e-14, "with_the_methods'_highest_and_lowest_ionisation_energies": [7.4e-14, 7.4e-14]}}, "on_G₀W₀'s_levels": {"G₀W₀_levels_[binding_eV,kinetic_eV,electrons,make-up]": [[9.1, 34.1, 1, "34% Si 3p, 24% Si 3s"], [11.5, 56.3, 2, "59% N 2p, 37% O 2p"], [12.1, 54.1, 4, "57% N 2p, 38% O 2p"], [12.4, 53.2, 4, "56% N 2p, 40% O 2p"], [12.9, 48.0, 1, "46% N 2p, 40% O 2p"], [13.6, 42.4, 1, "36% O 2p, 32% N 2p"], [16.5, 47.3, 10, "41% O 2p, 36% C 2p"], [16.7, 43.9, 2, "34% C 2p, 34% O 2p"], [17.7, 68.8, 6, "62% O 2p"], [19.0, 54.3, 4, "50% N 2p"], [22.1, 38.0, 2, "62% N 2p, 22% Si 3s"], [29.6, 59.9, 6, "47% N 2s, 26% C 2p"], [34.5, 76.5, 6, "55% O 2s"], [284.1, 435.2, 6, "99% C 1s", "DFT's"], [393.2, 601.2, 6, "99% N 1s", "DFT's"], [524.8, 793.7, 6, "100% O 1s", "DFT's"]], "BEB_cross_section_Å²": {"10 eV": 0.0751, "12 eV": 0.275, "15 eV": 1.45, "20 eV": 4.19, "30 eV": 9.21, "50 eV": 14.1, "70 eV": 15.7, "100 eV": 16.0, "200 eV": 13.5, "500 eV": 8.29, "1000 eV": 5.13}, "its_peak": {"eV": 89, "Å²": 16.0}, "BEB_rate_coefficient_for_Maxwellian_electrons_m³_per_s": {"kT = 2 eV": 2.4e-16, "kT = 3 eV": 2.1e-15, "kT = 5 eV": 1.5e-14, "kT = 10 eV": 9.1e-14}, "agreement": "Its first level, at 9.06 eV, is 6% above ωB97M-V's vertical ionisation energy. Its peak is 16% above that on Hartree–Fock's levels, and its rate at kT = 3 eV is 21% above theirs."}, "in_ωB97M-V": {"dipole_moment_D": 0.72, "mean_polarisability_Å³": 14.2}, "atoms_in_ωB97X-D3(BJ)_Å": "Si 0.000 0.000 0.000; O -0.076 -1.066 -3.799; C -0.217 -0.623 -2.734; N -0.403 -0.136 -1.651; O 1.867 3.306 1.081; C 1.156 2.464 0.710; N 0.385 1.631 0.316; O -2.493 -1.711 2.539; C -1.926 -1.081 1.744; N -1.381 -0.403 0.915", "run_times": ["ωB97X-D3(BJ) relaxations of a neutral species, with its vibrations, and its single points in four functionals and with spin–orbit coupling, and its ions at that structure, its Hartree–Fock orbitals and its dipole in small fields, in PySCF (10 atoms): 1,556 s on 8 vCPUs (AMD EPYC).", "ωB97X-D3(BJ) single points of a neutral and its cation, with the neutral's Hartree–Fock orbitals and G0W0 levels, in PySCF (10 atoms): 182 s on 8 vCPUs (Intel Xeon)."]}